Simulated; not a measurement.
{"formula": "ThO2", "space_group": "Fm-3m", "property": "the elastic constants, and the bulk, shear and Young's moduli", "method": {"name": "small strains, starting from the crystal as relaxed in optB88-vdW", "program": "VASP 6.6.1", "run_in": "optB88-vdW", "as_run": ["VASP strained the relaxed crystal, in optB88-vdW."], "in_general": "The cell is strained slightly along each independent direction, its atoms are relaxed, and the elastic constants are read from the stresses, in the ground state's own method and magnetic order. The moduli are Hill's means for a dense polycrystal at 0 K. They say how a perfect crystal gives at first, and nothing of when it yields or breaks. Our DFT code, VASP or ABINIT gives the forces and stresses, and our own scripts fit the constants to them. Outside our DFT code they also relax the atoms, and they correct VASP's stress for its cutoff."}, "notes": ["VASP strained the relaxed crystal, in optB88-vdW."], "values": {"bulk_modulus_in_GPa": 193, "shear_modulus_in_GPa": 90, "Young's_modulus_in_GPa": 233}, "structure": {"cell": {"a": 5.617}, "sites": [["Th", "4a", 0, 0, 0], ["O", "8c", 0.25, 0.25, 0.25]], "relaxed_in": "optB88-vdW", "starting_structure": "a measured one from the Crystallography Open Database"}, "notes_on_the_results": {"notes": ["Elastic constants in GPa (atoms relaxed under strains of about 1%): C₁₁ = 355, C₁₂ = 112, C₄₄ = 73.3.", "A polycrystal, by Hill's mean: bulk modulus 193 GPa, shear modulus 89.8 GPa, Young's modulus 233 GPa, Poisson's ratio 0.30."]}, "run_times": {"this_calculation": ["The learned potential PET-OMat, finite-difference Hessian to precondition DFT's relaxation, 2 runs (3 atoms): 8 s each on 4 vCPUs (Intel Xeon).", "VASP, optB88-vdW relaxation in a fixed cell for the elastic constants, 2 runs (3 atoms, 432 k-points, 2 steps): 53 to 92 s each on 16 vCPUs.", "Together these used 40 vCPU-minutes."]}}